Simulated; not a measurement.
{"formula": "Na6SnCl8", "space_group": "Fm-3m", "property": "phonon spectrum", "method": {"name": "harmonic phonons by finite displacements in r²SCAN+rVV10", "program": "The DFT code for the forces and phonopy 4.13 for the interpolation, with our own scripts for the force constants and sums", "known_error": "In our tests of r²SCAN on insulators without moments, the highest optical frequency at Γ, without any longitudinal shift, was typically 1.3% from the measured one (91 crystals) and the entropy at 298 K 1.2% (62), with nine in ten within about 6 and 4%, but one soft polar mode was 30% too low."}, "notes": ["The force constants are from frozen waves at 6 distinct wavevectors, on a superlattice that is at least 22 Å across.", "The LO–TO splitting is from Born charges and ε∞ found by perturbation theory with r²SCAN.", "The optical frequencies at Γ are without the shift of the longitudinal modes.", "The sums over the modes are given whether or not the crystal survives to each temperature, and leave out anharmonicity and thermal expansion.", "An instability between the calculated wavevectors could be missed, as could a weak one to a uniform strain.", "The Debye temperature is that of a Debye spectrum with the same mean frequency, and can lie far from the usual one, which rests on the sound waves.", "The dispersion's lines are in the reciprocal axes of the conventional cell, and run from Γ up to the wave that doubles the primitive cell. A point with * is interpolated, which is least sure for the lowest branches, and can make a real mode imaginary. At ζ = 0 the longitudinal modes have their shift for that direction.", "The values leave out spin–orbit coupling.", "The remaining notes are on the crystal's structure and ground state.", "The gap of a halide in r²SCAN+rVV10 is typically 25 to 35% too narrow, by our tests."], "values": {"has_imaginary_modes": false, "highest_frequency_cm-1": 255, "optical_frequencies_at_gamma_cm-1": [60, 60, 60, 76, 76, 76, 108, 108, 108, 118, 118, 118, 119, 119, 119, 127, 127, 127, 141, 141, 141, 141, 141, 162, 162, 173, 173, 173, 175, 175, 175, 181, 181, 181, 188, 188, 188, 207, 214, 214, 214, 220], "highest_longitudinal_frequency_at_gamma_cm-1": 255, "frequencies_at_zone_boundary_cm-1": {"L": [43, 43, 62, 73, 73, 77, 77, 82, 90, 90, 103, 103, 111, 111, 116, 122, 122, 129, 133, 133, 140, 144, 144, 144, 162, 163, 163, 163, 163, 167, 167, 171, 174, 174, 177, 177, 190, 191, 191, 192, 196, 196, 203, 235, 248], "X": [45, 45, 51, 51, 56, 91, 91, 91, 91, 99, 105, 105, 110, 118, 119, 119, 124, 124, 133, 137, 137, 141, 150, 151, 151, 153, 155, 155, 170, 175, 175, 181, 181, 182, 182, 182, 188, 188, 190, 201, 201, 203, 205, 210, 215]}, "dispersion_cm-1": {"(ζ, 0, 0)": {"ζ = 0": [0, 0, 0, 60, 60, 61, 76, 76, 76, 108, 108, 119, 119, 119, 119, 119, 119, 123, 127, 127, 127, 141, 141, 141, 141, 141, 162, 162, 173, 173, 173, 175, 175, 181, 181, 181, 188, 188, 188, 207, 213, 215, 215, 220, 255], "ζ = 1/2": [29, 29, 50, 60, 60, 79, 79, 80, 96, 96, 102, 108, 114, 114, 118, 123, 123, 124, 124, 125, 140, 141, 142, 153, 156, 156, 161, 164, 164, 169, 172, 176, 176, 177, 178, 182, 182, 188, 188, 198, 211, 211, 214, 216, 241], "ζ = 1": [45, 45, 51, 51, 56, 91, 91, 91, 91, 99, 105, 105, 110, 118, 119, 119, 124, 124, 133, 137, 137, 141, 150, 151, 151, 153, 155, 155, 170, 175, 175, 181, 181, 182, 182, 182, 188, 188, 190, 201, 201, 203, 205, 210, 215]}, "(ζ, ζ, 0)": {"ζ = 0": [0, 0, 0, 60, 60, 61, 76, 76, 76, 108, 108, 119, 119, 119, 119, 119, 119, 123, 127, 127, 127, 141, 141, 141, 141, 141, 162, 162, 173, 173, 173, 175, 175, 181, 181, 181, 188, 188, 188, 207, 213, 215, 215, 220, 255], "ζ = 1/2": [40, 43, 56, 67, 70, 73, 88, 90, 91, 92, 95, 104, 114, 115, 116, 117, 118, 127, 135, 137, 142, 143, 146, 146, 158, 158, 160, 163, 164, 166, 168, 175, 177, 178, 182, 183, 183, 186, 186, 194, 194, 200, 220, 222, 242], "ζ = 1": [45, 45, 51, 51, 56, 91, 91, 91, 91, 99, 105, 105, 110, 118, 119, 119, 124, 124, 133, 137, 137, 141, 150, 151, 151, 153, 155, 155, 170, 175, 175, 181, 181, 182, 182, 182, 188, 188, 190, 201, 201, 203, 205, 210, 215]}, "(ζ, ζ, ζ)": {"ζ = 0": [0, 0, 0, 60, 60, 61, 76, 76, 76, 108, 108, 119, 119, 119, 119, 119, 119, 123, 127, 127, 127, 141, 141, 141, 141, 141, 162, 162, 173, 173, 173, 175, 175, 181, 181, 181, 188, 188, 188, 207, 213, 215, 215, 220, 255], "ζ = 1/4*": [30, 30, 45, 62, 62, 73, 79, 86, 86, 96, 96, 108, 108, 110, 122, 124, 124, 129, 132, 132, 136, 140, 140, 151, 151, 151, 154, 163, 163, 171, 171, 174, 174, 178, 182, 182, 185, 185, 187, 202, 208, 208, 211, 226, 251], "ζ = 1/2": [43, 43, 62, 73, 73, 77, 77, 82, 90, 90, 103, 103, 111, 111, 116, 122, 122, 129, 133, 133, 140, 144, 144, 144, 162, 163, 163, 163, 163, 167, 167, 171, 174, 174, 177, 177, 190, 191, 191, 192, 196, 196, 203, 235, 248]}}, "density_of_states": {"bin_width_cm-1": 20, "percent_of_modes": [0, 1, 6, 6, 10, 11, 12, 12, 19, 14, 6, 3, 1]}, "mean_frequency_cm-1": 140, "mean_frequency_by_element_cm-1": {"Na": 154, "Sn": 95, "Cl": 136}, "debye_temperature_of_the_mean_frequency_K": 269, "widest_gap_cm-1": 0, "zero_point_energy_meV_per_atom": 26.1, "vibrational_free_energy_meV_per_atom": {"50 K": 25, "100 K": 21, "200 K": -1, "298 K": -35, "600 K": -180, "1000 K": -434}, "vibrational_entropy_J_per_K_mol_atoms": {"50 K": 4.3, "100 K": 13.5, "200 K": 27.8, "298 K": 37.2, "600 K": 54.2, "1000 K": 66.9}, "isochoric_heat_capacity_J_per_K_mol_atoms": {"50 K": 8.6, "100 K": 17.7, "200 K": 22.7, "298 K": 23.9, "600 K": 24.7, "1000 K": 24.8}, "isochoric_specific_heat_at_298_K_J_per_g_K": 0.664, "mean_on_site_force_constant_N_per_m": {"Na": 35, "Sn": 87, "Cl": 43}, "rms_displacement_along_one_axis_at_298_K_Å": {"Na": 0.15, "Sn": 0.135, "Cl": 0.146}, "rms_displacement_along_one_axis_at_0_K_Å": {"Na": 0.074, "Sn": 0.046, "Cl": 0.065}}, "structure": {"cell": {"a": 11.228}, "sites": [["Na", "24d", 0, 0.25, 0.25], ["Sn", "4a", 0, 0, 0], ["Cl", "8c", 0.25, 0.25, 0.25], ["Cl", "24e", 0.2509, 0, 0]], "relaxed_in": "r²SCAN+rVV10", "starting_structure": "a calculated one from the Alexandria database"}, "ground_state": {"method": "r²SCAN+rVV10", "program": "dft", "energy_above_hull_meV_per_atom": 28, "magnetic_order": "none"}, "notes_on_the_results": {"notes": ["The zone's boundary is listed only where a wave doubles the cell. The softest mode there has 52% of its kinetic energy on Sn and 44% on Cl, and moves the atoms mostly across the wavevector. Sn moves furthest.", "The spectrum has no gap wider than 6 cm⁻¹."]}, "run_times": {"this_property": ["r²SCAN+rVV10 single point, 7 runs (15 atoms, 32 k-points): 19 to 29 s each on 4 vCPUs (Intel Xeon), summing to 3.1 min.", "r²SCAN+rVV10 single point, 27 runs: from 12 s (30 atoms, 16 k-points) to 73 s (60 atoms, 8 k-points) on 16 vCPUs (Intel Xeon), summing to 14 min.", "r²SCAN DFPT permittivity and Born charges with their ground state (15 atoms, 3×3×3 k-mesh, further k-points of its own for the field's response): 36 s on 4 vCPUs (Intel Xeon).", "phonopy, phonon spectrum and thermal properties from given force constants (15 atoms): 4 s on 4 vCPUs (AMD EPYC).", "phonopy, phonon density of states from given force constants (15 atoms): 5 s on 4 vCPUs (AMD EPYC).", "phonopy, phonon dispersion from given force constants (15 atoms): 4 s on 4 vCPUs (AMD EPYC).", "Together these used 4.0 vCPU-hours."]}}